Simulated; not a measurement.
{"formula": "Cd5OS4", "space_group": "I-4m2", "property": "point defect", "of": {"defect": "interstitial H"}, "method": {"name": "DD-RSH-CAM supercell at one k-point, with the atoms held where r²SCAN left them after a search in PBEsol, and corrected for its size", "program": "VASP 6.6.1, with our DFT code for the band gap and the permittivities, and pydefect 0.10.1 for the correction", "known_error": "Hydrogen's levels were 0.13 eV from measured ones on average in eight semiconductors."}, "notes": ["Charges from +1 to −1 were calculated, in a supercell of 90 atoms whose images lie 12.3 Å apart. There, at one mean-value k-point, away from Γ, VASP relaxed eleven defect structures with PBEsol, and then, with r²SCAN, the best at each charge that the defect held. A relaxation stops, often at its first step in the second functional, once it is predicted to gain under 4 meV more in the first or 8 meV in the second, and that gain is counted. One that runs out of steps may have up to 50 meV left. The size correction (after Kumagai and Oba) uses a static permittivity of 9.7 to 10.2 by axis.", "Only its likeliest places were calculated, so a lower one may have been missed. Only the nearest neighbours are listed, so longer bonds may be left out.", "The remaining notes are on the crystal's structure and ground state.", "The gap of an oxide of Zn, Cd, In or tetravalent Sn in r²SCAN is often half the real one."], "caution": "Some of these results are doubtful; see the notes after them.", "structure": {"cell": {"a": 4.093, "c": 27.639}, "sites": [["Cd", "2a", 0, 0, 0], ["Cd", "4e", 0, 0, 0.2165], ["Cd", "4e", 0, 0, 0.3913], ["O", "2c", 0, 0.5, 0.25], ["S", "4f", 0, 0.5, 0.0543], ["S", "4f", 0, 0.5, 0.6627]], "relaxed_in": "r²SCAN", "starting_structure": "a calculated one, made by putting other elements into a structure from the Materials Project or the Crystallography Open Database and relaxing it with the learned potential PET-OMat"}, "values": {"host_band_gap_eV": 2.27, "stable_charges": [1, 0], "transition_levels": [{"charges": "+1/0", "above_valence_band_eV": 2.25, "below_conduction_band_eV": 0.02, "kind": "shallow donor"}]}, "ground_state": {"method": "r²SCAN", "program": "our DFT code", "energy_above_hull_meV_per_atom": 48, "magnetic_order": "none"}, "notes_on_the_results": {"notes": ["VASP then ran DD-RSH-CAM on two of the defect's structures and on the perfect cell, with the atoms held. Those are the states that were stable in r²SCAN or might become so, and the hybrid hasn't tested any other charge. The valence-band top is the perfect cell's highest level, moved by r²SCAN's step from its k-point to the true top, and the gap of 2.3 eV is DD-RSH-CAM's by our DFT code. DD-RSH-CAM's share of exact exchange falls from 100% at short range to 18% at long range, which is the inverse of the crystal's electronic permittivity, and is half way between at 0.4 Å.", "As the Fermi level rises through the gap, the defect's charge goes from +1 to 0. (+1/0) is shallow: no deeper state of its electron was found, and a hydrogen-like model with a calculated band mass of 0.16 free-electron masses binds it by roughly 0.022 eV. No negative state was found to be stable in the gap.", "Counting from the valence-band top, the study from r²SCAN's energies, in HSE06's gap of 1.7 eV, has (+1/0) shallow, about 0.022 eV from the conduction-band bottom by a hydrogen-like model.", "At a charge of +1, it has 1 O at 0.96 Å, and one Cd atom has moved 1.0 Å away from it.", "In DD-RSH-CAM some of the charge is in a band at a charge of 0, so that state is left out.", "These further numbers aren't settled. A state at a charge of 0 isn't counted, since some of the charge is in a band. If it is counted, then by DD-RSH-CAM's own states, at +1 and 0, (+1/0) lies 0.40 eV inside the conduction band. The energy of so spread an electron depends on the cell. At its one k-point, the perfect crystal's lowest empty level lies 0.81 eV above the conduction-band bottom, and the electron gains up to 0.24 eV by exchange with itself.", "A shallow level's depth isn't the hybrid's own, since the model takes its mass and permittivity from the study in r²SCAN. In our tests on nine oxides of Zn, Cd or main-group metals, DD-RSH-CAM's gap was always wider than the measured one, by 0.7 eV on average. So this gap may be too wide, and levels may lie nearer one edge or both than is given."]}, "run_times": {"this_property": ["Our DFT code, r²SCAN DFPT permittivity and Born charges with their ground state (10 atoms, 128 k-points, further k-points of its own for the field's response): 92 s on 16 vCPUs (AMD EPYC).", "Our DFT code, RPA@r²SCAN dielectric matrix at one q-point with its ground state (10 atoms, 9 k-points, 966 empty bands, 150 eV screening cutoff): 39 s on 16 vCPUs (AMD EPYC).", "Our DFT code, DD-RSH-CAM single point (10 atoms, 81 k-points): 76 s on 16 vCPUs (AMD EPYC).", "Our DFT code, DD-RSH-CAM's screened stand-in single point with band energies (10 atoms, 81 k-points, bands at 1 k-point): 3.0 min on 16 vCPUs (AMD EPYC).", "Our DFT code, r²SCAN single point (10 atoms, 49 k-points): 9 s on 4 vCPUs (AMD EPYC).", "Our DFT code, HSE06 single point with band energies (10 atoms, 81 k-points, bands at 1 k-point): 65 s on 16 vCPUs (AMD EPYC).", "Our DFT code, r²SCAN single point with band energies (10 atoms, 147 k-points, bands at 4 k-points): 14 s on 4 vCPUs (AMD EPYC).", "Our DFT code, r²SCAN DFPT Γ-point phonons, permittivity and Born charges with their ground state (10 atoms, 128 k-points, further k-points of its own for the field's response): 92 s on 16 vCPUs (AMD EPYC).", "pydefect, finite-size charge corrections, 12 runs: 2 to 3 s each on 4 vCPUs (AMD EPYC), summing to 35 s.", "Its runs, timed or not, include those on the perfect crystal, and the semilocal search for the defect's structures."]}}